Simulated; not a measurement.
{"formula": "K3PuO4(OH)2·2H2O", "space_group": "P2_1/c", "property": "Bader charges", "method": {"name": "r²SCAN+U (U = 1 eV on Pu), with Bader's analysis of the density", "program": "our DFT code", "known_error": "In our tests on over 100 crystals, our DFT code's and VASP's mean charges of an element differed by 0.01 e in the median, and by about 0.3 e at most, in perchlorates, where our DFT code's match a calculation with all the electrons."}, "notes": ["Sites are numbered by element in the order of the structure's list, and are given only where an element's atoms differ by 0.05 e or more.", "A Bader charge is not an oxidation state: in a salt it's usually smaller, and in an alloy it also counts how the atoms share the space.", "Our own script averages the atoms' charges, and gives any maximum of the density on a bond between two like atoms of a non-metal or metalloid to those atoms.", "The values leave out spin–orbit coupling.", "The remaining notes are on the crystal's structure and ground state.", "With spin–orbit coupling a gap in r²SCAN+U is usually too narrow, so it needn't be nearer the real one than the gap without.", "r²SCAN+U can choose the wrong magnetic order, or give one to a crystal that really has none."], "caution": "The crystal's structure or ground state is in some doubt; see the notes after the results.", "structure": {"cell": {"a": 7.77, "b": 8.33, "c": 7.693, "beta": 119.34}, "sites": [["K", "2a", 0, 0, 0], ["K", "4e", 0.4123, 0.1955, 0.4589], ["Pu", "2c", 0, 0, 0.5], ["O", "4e", 0.1329, 0.1944, 0.5782], ["O", "4e", 0.1707, 0.5649, 0.9038], ["O", "4e", 0.2242, 0.6043, 0.32], ["O", "4e", 0.4455, 0.5026, 0.6881], ["H", "4e", 0.1903, 0.7149, 0.3315], ["H", "4e", 0.3626, 0.5404, 0.5474], ["H", "4e", 0.4307, 0.5376, 0.3019]], "relaxed_in": "r²SCAN+U (U = 1 eV on Pu)", "starting_structure": "a calculated one from the Materials Project"}, "values": {"mean_charges_e": {"K": 0.88, "Pu": 2.76, "O": -1.13, "H": 0.61}, "charges_of_unlike_sites_e": {"O1": -0.95, "O2": -0.97, "O3": -1.28, "O4": -1.31}, "mean_basin_volumes_Å3": {"K": 19.1, "Pu": 13.6, "O": 16.9, "H": 1.8}}, "ground_state": {"method": "r²SCAN+U", "program": "our DFT code", "energy_above_hull_meV_per_atom": 0, "magnetic_order": "ferromagnetic", "kind_of_order_is_decided_in_this_method": false}, "notes_on_the_results": {"notes": ["The remaining notes are on the crystal's structure and ground state.", "The ground state's moments on plutonium are the spins alone, without the orbital moments that spin–orbit coupling brings. The real moments on plutonium, and their order, may be quite different, or they may vanish.", "The magnetic order is undecided, since the lowest states are too close to rank with confidence.", "The gap depends on the order: in r²SCAN+U and on the same k-points, another state, with opposed spins and no net moment, has a gap that is 0.08 eV wider."]}, "run_times": {"this_property": ["Our DFT code, r²SCAN+U single point with Bader charges (36 atoms, 90 k-points, spin-polarised): 1.8 min on 16 vCPUs (AMD EPYC)."]}}